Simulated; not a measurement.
{"formula": "BaVOF4", "space_group": "Fdd2", "property": "Bader charges", "method": {"name": "r²SCAN+U (U = 1 eV on V), with Bader's analysis of the density", "program": "our DFT code", "known_error": "In our tests on over 100 crystals, our DFT code's and VASP's mean charges of an element differed by 0.01 e in the median, and by about 0.3 e at most, in perchlorates, where our DFT code's match a calculation with all the electrons."}, "notes": ["A Bader charge is not an oxidation state: in a salt it's usually smaller, and in an alloy it also counts how the atoms share the space.", "Our own script averages the atoms' charges, and gives any maximum of the density on a bond between two like atoms of a non-metal or metalloid to those atoms.", "The remaining notes are on the crystal's structure and ground state.", "A real form can lie above another if it is made at high pressure or temperature. DFT can also misrank two forms, as r²SCAN puts rutile above anatase, and hcp Co above bcc.", "In our tests on five chlorides and bromides, the gap in r²SCAN with a U was up to 1.5 eV too narrow. We have tested no fluoride, whose gap may be several eV too narrow.", "r²SCAN+U can choose the wrong magnetic order, or give one to a crystal that really has none.", "A U can give moments to a compound with one d electron that really has none, as it does the metal SrVO₃, and VO₂, whose ions really pair."], "caution": "The crystal's structure or ground state is in some doubt; see the notes after the results.", "structure": {"cell": {"a": 7.868, "b": 27.656, "c": 7.359}, "sites": [["Ba", "16b", 0.0088, 0.1956, 0], ["V", "16b", -0.0021, 0.1729, 0.5045], ["O", "16b", 0.0898, 0.4536, 0.8193], ["F", "16b", 0.017, 0.1185, 0.6774], ["F", "16b", 0.0889, 0.2811, 0.8346], ["F", "16b", 0.0829, 0.1376, 0.3017], ["F", "16b", 0.086, 0.0493, 0.9205]], "relaxed_in": "r²SCAN+U (U = 1 eV on V)", "starting_structure": "a measured one from the Crystallography Open Database"}, "values": {"mean_charges_e": {"Ba": 1.76, "V": 2.23, "O": -0.9, "F": -0.77}, "mean_basin_volumes_Å3": {"Ba": 23.6, "V": 7.0, "O": 15.1, "F": 13.6}}, "ground_state": {"method": "r²SCAN+U", "program": "our DFT code", "energy_above_hull_meV_per_atom": 15, "magnetic_order": "ferromagnetic", "kind_of_order_is_decided_in_this_method": false}, "notes_on_the_results": {"notes": ["The remaining notes are on the crystal's structure and ground state.", "The crystal lies 15 meV per atom above another structure of this formula, one built by analogy with a form of BaTiOF₄, in space group Pca2_1.", "The magnetic order is undecided, since the lowest states are too close to rank with confidence."]}, "run_times": {"this_property": ["Our DFT code, r²SCAN+U single point with Bader charges (28 atoms, 96 k-points, spin-polarised): 53 s on 16 vCPUs (AMD EPYC)."]}}